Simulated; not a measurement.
{"formula": "GaGeTe", "space_group": "R-3m", "property": "point defect", "of": {"defect": "Te vacancy"}, "method": {"name": "DD-RSH-CAM supercell at one k-point, with the atoms held where r²SCAN+rVV10 left them after a search in PBEsol, and corrected for its size", "program": "VASP 6.6.1, with our DFT code for the band gap and the permittivities, and pydefect 0.10.1 for the correction", "known_error": "Seven anion vacancies' levels were 0.2 eV from measured ones on average."}, "notes": ["Those differ slightly, which adds to the error of any difference between the runs, and can by itself fail a check.", "VASP then ran DD-RSH-CAM on four of the defect's structures and on the perfect cell, with the atoms held. Those are the states that were stable in r²SCAN or might become so, and the hybrid hasn't tested any other charge. The valence-band top is the perfect cell's highest level, moved by r²SCAN's step from its k-point to the true top, and the gap of 1.0 eV is DD-RSH-CAM's by our DFT code. These values leave out spin–orbit coupling, which narrows the ground state's gap by 0.07 eV. DD-RSH-CAM's share of exact exchange falls from 100% at short range to 10% at long range, which is the inverse of the crystal's electronic permittivity, and is half way between at 0.4 Å.", "The remaining notes are on the crystal's structure and ground state.", "Without spin–orbit coupling, a narrow gap in r²SCAN+rVV10 of a compound of Sb, Te, Hg or Tl can be too wide as well as too narrow."], "caution": "Some of these results are doubtful; see the notes after them.", "values": {"host_band_gap_eV": 0.99, "stable_charges": [0, -1, -2], "transition_levels": [{"charges": "0/-1", "above_valence_band_eV": 0.65, "below_conduction_band_eV": 0.34}, {"charges": "-1/-2", "above_valence_band_eV": 0.68, "below_conduction_band_eV": 0.31}]}, "structure": {"cell": {"a": 4.05, "c": 35.078}, "sites": [["Ga", "6c", 0, 0, 0.2472], ["Ge", "6c", 0, 0, 0.178], ["Te", "6c", 0, 0, 0.3835]], "relaxed_in": "r²SCAN+rVV10", "starting_structure": "a calculated one from the Materials Project"}, "ground_state": {"method": "r²SCAN+rVV10", "program": "our DFT code", "energy_above_hull_meV_per_atom": 0, "magnetic_order": "none"}, "notes_on_the_results": {"notes": ["Charges from +2 to −4 were calculated, in a supercell of 48 atoms whose images lie 10.7 Å apart. There, at one mean-value k-point, away from Γ, VASP relaxed 21 defect structures with PBEsol, and then, with r²SCAN+rVV10, the best at each charge that the defect held. A relaxation stops, often at its first step in the second functional, once it is predicted to gain under 4 meV more in the first or 8 meV in the second, and that gain is counted. One that runs out of steps may have up to 50 meV left. The size correction (after Kumagai and Oba) uses a static permittivity of 8.3 to 12.7 by axis, from our DFT code's perturbation theory with r²SCAN. That functional gives this crystal a direct gap of only 0.55 eV, so the permittivity is a rough one, from a coarse k-mesh that avoids the points of high symmetry.", "As the Fermi level rises through the gap, the defect's charge goes from 0 to −1, then −2. (0/−1) lies 0.65 eV above the valence-band top and 0.34 eV below the conduction-band bottom. (−1/−2) lies 0.68 eV above the valence-band top and 0.31 eV below the conduction-band bottom. No positive state was found to be stable in the gap.", "Counting from the valence-band top, the study from r²SCAN+rVV10's energies, in HSE06's gap of 0.9 eV, has (0/−1) at 0.47 eV; (−1/−2) at 0.53 eV. That puts (0/−1) 0.43 eV and (−1/−2) 0.37 eV below HSE06's conduction-band bottom.", "At a charge of 0, its 3 nearest Ga (at first 2.66 Å away) move by up to 0.3 Å outwards and 0.5 Å inwards. At a charge of −1, with one unpaired electron and 36% of the atoms' spin on two Ga, its 3 nearest Ga (at first 2.66 Å away) move by 0.3 to 0.7 Å inwards. At a charge of −2, its 3 nearest Ga (at first 2.66 Å away) move about 0.5 Å inwards.", "The charge −1 is stable by only 0.02 eV, which is within this method's error, so it may not be stable at all."]}, "run_times": {"this_property": ["Our DFT code, r²SCAN DFPT permittivity and Born charges with their ground state (6 atoms, 338 k-points, further k-points of its own for the field's response): 62 s on 16 vCPUs (AMD EPYC).", "Our DFT code, RPA@r²SCAN dielectric matrix at one q-point with its ground state (6 atoms, 4 k-points, 693 empty bands, 150 eV screening cutoff): 10 s on 16 vCPUs (AMD EPYC).", "Our DFT code, DD-RSH-CAM single point (6 atoms, 100 k-points): 19 min on 16 vCPUs (AMD EPYC).", "Our DFT code, DD-RSH-CAM's screened stand-in single point with band energies (6 atoms, 100 k-points, bands at 2 k-points): 20 min on 16 vCPUs (AMD EPYC).", "Our DFT code, r²SCAN single point, 2 runs (6 atoms): 6 s (64 k-points) and 7 s (338 k-points) on 4 vCPUs (AMD EPYC).", "Our DFT code, r²SCAN single point with band energies, 3 runs (6 atoms): from 7 s (98 k-points, bands at 4 k-points) to 13 s (169 k-points, bands at 88 k-points) on 4 vCPUs (AMD EPYC), summing to 29 s.", "Our DFT code, HSE06 single point with band energies (6 atoms, 100 k-points, bands at 2 k-points): 15 min on 16 vCPUs (AMD EPYC).", "Our DFT code, r²SCAN DFPT permittivity and Born charges with their ground state (6 atoms, 64 k-points): 5.6 min on 4 vCPUs (AMD EPYC).", "Our DFT code, r²SCAN DFPT Γ-point phonons with their ground state (6 atoms, 64 k-points): 9.0 min on 4 vCPUs (AMD EPYC).", "pydefect, finite-size charge corrections, 26 runs: 2 to 3 s each on 4 vCPUs, summing to 65 s.", "Its runs, timed or not, include those on the perfect crystal, and the semilocal search for the defect's structures."]}}